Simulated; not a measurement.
{"formula": "Y2ReB6", "space_group": "Pbam", "property": "Bader charges", "method": {"name": "r²SCAN, with Bader's analysis of the density", "program": "our DFT code", "known_error": "In our tests on over 100 crystals, our DFT code's and VASP's mean charges of an element differed by 0.01 e in the median, and by about 0.3 e at most, in perchlorates, where our DFT code's match a calculation with all the electrons."}, "notes": ["Sites are numbered by element in the order of the structure's list, and are given only where an element's atoms differ by 0.05 e or more.", "A Bader charge is not an oxidation state: in a salt it's usually smaller, and in an alloy it also counts how the atoms share the space.", "Our own script averages the atoms' charges, and gives any maximum of the density on a bond between two like atoms of a non-metal or metalloid to those atoms.", "Electrons between the atoms, as in an electride, count as an atom's unless the density has a maximum there.", "The values leave out spin–orbit coupling."], "values": {"mean_charges_e": {"Y": 1.72, "Re": 0.2, "B": -0.61}, "charges_of_unlike_sites_e": {"Y1": 1.64, "Y2": 1.8, "B1": -0.59, "B2": -0.54, "B3": -0.78, "B4": -0.55, "B5": -0.59, "B6": -0.59}, "mean_basin_volumes_Å3": {"Y": 12.6, "Re": 15.8, "B": 9.4}}, "structure": {"cell": {"a": 9.178, "b": 11.556, "c": 3.68}, "sites": [["Y", "4g", 0.0575, 0.1305, 0], ["Y", "4g", 0.1763, 0.4141, 0], ["Re", "4g", 0.1382, 0.6792, 0], ["B", "4h", 0.0174, 0.2883, 0.5], ["B", "4h", 0.0533, 0.5675, 0.5], ["B", "4h", 0.1001, 0.9719, 0.5], ["B", "4h", 0.1306, 0.8139, 0.5], ["B", "4h", 0.2089, 0.2347, 0.5], ["B", "4h", 0.2516, 0.082, 0.5]], "relaxed_in": "r²SCAN", "starting_structure": "a measured one from the Crystallography Open Database"}, "ground_state": {"method": "r²SCAN", "program": "our DFT code", "energy_above_hull_meV_per_atom": 0, "magnetic_order": "none"}, "run_times": {"this_property": ["Our DFT code, r²SCAN single point with Bader charges (36 atoms, 240 k-points): 42 s on 16 vCPUs (AMD EPYC)."]}}